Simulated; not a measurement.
{"formula": "Tl2SnS3", "space_group": "C2/m", "property": "the gap and the moments in HISS, a hybrid with two range separations", "method": {"name": "a middle-range hybrid, starting from the crystal as relaxed in r²SCAN+rVV10", "program": "dft", "run_in": "HISS", "in_general": "HISS has exact exchange only at middle range (Lucero et al., 2012). Spin–orbit coupling and zero-point motion are left out. Allowing for those, in our tests it usually beat HSE06 in main-group semiconductors above 1.5 eV (tetrahedral ones mostly within 0.3), copper and silver halides, and wide-gap ionic crystals, though there it stays too narrow. Narrower gaps were too wide, and transition-metal oxides' by up to 3 eV. The DFT code gives the levels and the moments, and our own scripts find the band edges among them.", "caveats": ["Spin–orbit coupling, which is left out, may narrow this gap. In our tests on 202 insulators with thallium, pooled over methods from PBE and r²SCAN to hybrids and G₀W₀, it took 0.15 eV off the gap in the median, and up to 1.0.", "The authors of HISS fitted its three parameters partly to the band gaps of a small set of solids, and this crystal may have been among them."]}, "notes": ["The DFT code calculated the crystal as relaxed in r²SCAN+rVV10, with no atom moved, in HISS, which has exact exchange only at middle range, on PBE: at most 36%, where two electrons are 0.8 Å apart, and none where they meet or are far apart."], "structure": {"cell": {"a": 22.97, "b": 3.851, "c": 7.376, "beta": 93.69}, "sites": [["Tl", "4i", 0.0076, 0, 0.2535], ["Tl", "4i", 0.1614, 0, 0.7854], ["Sn", "4i", 0.3496, 0, 0.7224], ["S", "4i", 0.2172, 0, 0.2815], ["S", "4i", 0.4099, 0, 0.4742], ["S", "4i", 0.4139, 0, 0.9874]], "relaxed_in": "r²SCAN+rVV10", "starting_structure": "a measured one from the Crystallography Open Database"}, "values": {"band_gap_by_HISS_in_eV": 1.58, "excess_of_the_least_direct_gap_over_the_band_gap_by_HISS_in_eV": 0.17}, "notes_on_the_results": {"notes": ["Band gap (HISS): 1.58 eV, indirect, from Γ to the zone-boundary point k = (0.5, 0.5, 0). The least direct gap is 1.75 eV, at Γ. Spin–orbit coupling, which is left out, may narrow this gap. In our tests on 202 insulators with thallium, pooled over methods from PBE and r²SCAN to hybrids and G₀W₀, it took 0.15 eV off the gap in the median, and up to 1.0. r²SCAN+rVV10's own gap is 1.07 eV, and its least direct gap is 1.11 eV. Here k is in the reciprocal axes of the conventional cell."]}, "run_times": {"this_calculation": ["HISS single point with band energies (12 atoms, 64 k-points, bands at 4 k-points): 2.9 min on 16 vCPUs (AMD EPYC)."]}}